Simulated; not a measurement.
{"formula": "Sc6Ni2Pd", "space_group": "Immm", "property": "optical response and colour of a metal", "method": {"name": "r²SCAN", "program": "dft", "known_error": "In our tests on 21 metals, its reflectance near 633 nm missed the measured one by 4 percentage points in the median, but by 19 to 28 in copper, TiN and AuAl₂, and in an earlier test by 38 in VN."}, "notes": ["The spectrum is that of independent particles, without local fields or spin–orbit coupling. The free electrons' damping isn't calculated, but taken as 0.1 eV. The transitions between bands are smeared by 0.1 eV, and their lifetimes, which would smooth peaks and dips, are left out.", "A reflectance is a flat surface's at normal incidence, and the colour is that of its mirror reflection in daylight. They and ε are means over polarisations. The film is free-standing and has that mean ε, and the sunlight is AM1.5G. The sphere is far smaller than the wavelength, and a value for a range is a mean over photon energy.", "The lowest plasmon is taken as the first energy at which ε₁ rises through zero with an ε₂ under 2, or under 5 if that zero is sharp. The strongest peak of energy loss can lie far higher. Over 8 eV ε₁ often grazes zero, so the plasmon can be many eV wide, and another zero could have counted. Its energy hasn't been tested against measurement."], "structure": {"cell": {"a": 8.763, "b": 8.943, "c": 8.836}, "sites": [["Sc", "8l", 0, 0.2019, 0.1733], ["Sc", "8m", 0.3025, 0, 0.2473], ["Sc", "8n", 0.3186, 0.2712, 0], ["Ni", "4e", 0.1482, 0, 0], ["Ni", "4i", 0, 0, 0.3745], ["Pd", "2b", 0, 0.5, 0.5], ["Pd", "2d", 0.5, 0, 0.5]], "relaxed_in": "r²SCAN", "starting_structure": "a calculated one from the Alexandria database"}, "values": {"unscreened_plasma_energy_of_free_electrons_eV": 1.96, "least_unscreened_plasma_energy_over_polarisations_eV": 1.61, "polarisation_of_plasmon_and_onset": "along b", "lowest_plasmon_eV": 12.93, "interband_onset_eV": null, "reflectance_percent": {"450 nm": 50, "550 nm": 55, "633 nm": 55, "650 nm": 55}, "permittivity_at_633_nm": {"ε1": -1.5, "ε2": 20}, "interband_ε2": {"0.5 eV": 71, "0.75 eV": 42, "1 eV": 30, "1.25 eV": 31, "1.5 eV": 27, "2 eV": 20, "3 eV": 11, "5 eV": 6.3}, "plasmonic_quality_−ε1/ε2_at_633_nm": 0.07, "colour_CIELAB": {"L*": 78, "a*": 1, "b*": 4, "C*": 5}, "sunlight_absorbed_by_an_opaque_piece_percent": 43, "daylight_through_a_10_nm_film_percent": 27, "width_of_hyperbolic_range_eV": 0.0, "absorption_of_a_small_sphere_in_water_um2_per_um3": {"400 to 700 nm": 18, "700 to 1350 nm": 5.3}, "mean_interband_ε2_from_800_to_2500_nm": 37}, "ground_state": {"method": "r²SCAN", "program": "dft", "energy_above_hull_meV_per_atom": 21, "magnetic_order": "none"}, "notes_on_the_results": {"notes": ["The free electrons' plasma energy is 1.96 eV (1.6 along a, 2.2 along b and 2.1 along c). The plasmon is given for light polarised along b, where the crystal conducts best. That polarisation's ε₁ first rises through zero at 0.64 eV, but with an ε₂ of 39 that is too damped to count as a plasmon. The lowest zero that is sharp, or has little loss, is the plasmon at 12.93 eV.", "For light polarised along b, the ε₂ of the transitions between bands is already over 1 at 0.3 eV, the lowest energy that is looked at, so no onset is given. A clear window, in which it stays under 1 just above the plasmon, is looked for only where the plasmon lies under 5 eV.", "At 633 nm, by axis, ε is 2.9 + 21i along a, −3.6 + 16i along b and −3.7 + 23i along c. Depending on the polarisation, it reflects 52% along a, 55% along b and 59% along c, a contrast of 7 points.", "The absorption of a small sphere of it in water has no strong, clear peak between 0.5 and 5 eV, but rises to 77 μm² per μm³ by 5 eV. The sphere's plasmon needs ε₁ near −3.5 and a small ε₂.", "From 2.36 eV to 3.11 eV, ε₁ is negative for one polarisation and positive for another, and that is the widest of several such stretches. But to count as hyperbolic it has to be larger in size than ε₂ in both, and no such range is 0.05 eV wide. Within that stretch it comes nearest at 2.92 eV, where ε is −2.7 + 11i along a, 1.4 + 12i along b and −2.9 + 11i along c."]}, "run_times": {"this_property": ["r²SCAN single point with independent-particle optics (18 atoms, 192 k-points, 48-point k-mesh for the optics, 311 bands, k·p interpolation between the k-points): 2.5 min on 4 vCPUs (AMD EPYC 9R45)."]}}